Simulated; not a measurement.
{"formula": "La2Ru2Al3", "space_group": "C2/m", "property": "relaxed structure and formation energy", "method": {"name": "r²SCAN", "program": "dft", "known_error": "On alloys and other crystals with few anions or none in our tests, it missed measured formation enthalpies by 0.05 eV per atom and volumes by 1.5% on average. Its competing phases and elements may have used any of our builds. Put on one zero, their energies agreed within 0.13 meV per atom in nine of ten, but about one magnetic run in fifty ended in another state."}, "notes": ["A learned potential took the relaxation's first steps, and DFT finished it. No distortion of lower symmetry was looked for, except any that an order of spins or orbitals brings, so the crystal may be unstable against one.", "The hull is built from a list of measured and predicted phases of these elements, in the same method. Most of those were relaxed by a learned potential and then loosely by DFT, which in a few left the potential's cell as it was.", "In our tests the cohesive energies of 22 transition metals missed by 0.4 eV per atom on average, and a compound carries its elements' errors in proportion.", "The states at the Fermi level are averaged over about 0.1 eV.", "A label such as Al1 counts that element's sites, in the structure's order.", "The formation energy is relative to double hcp La, hcp Ru and fcc Al.", "Our list of phases has no other structure of this formula, so none was compared."], "structure": {"cell": {"a": 10.575, "b": 4.082, "c": 7.559, "beta": 116.91}, "sites": [["La", "4i", 0.3613, 0, 0.2416], ["Ru", "4i", 0.3774, 0, 0.79], ["Al", "2a", 0, 0, 0], ["Al", "4i", 0.1515, 0, 0.4358]], "relaxed_in": "r²SCAN", "before_relaxation": {"source": "a calculated one from the Alexandria database", "space_group": "C2/m", "cell": {"a": 10.529, "b": 4.107, "c": 7.525, "beta": 116.22}, "sites": [["La", "4i", 0.3602, 0, 0.2394], ["Ru", "4i", 0.3754, 0, 0.7905], ["Al", "2a", 0, 0, 0], ["Al", "4i", 0.1487, 0, 0.4359]]}}, "values": {"formation_energy_eV_per_atom": -0.572, "energy_above_hull_meV_per_atom": 29, "cohesive_energy_eV_per_atom": 5.03, "band_gap_eV": 0.0, "states_at_fermi_level_per_eV_per_atom": 0.55, "unenhanced_sommerfeld_coefficient_mJ_per_K2_per_mol_of_atoms": 1.29, "density_g_per_cm3": 6.4, "volume_Å3_per_atom": 20.78, "magnetic_order": "none", "dimensions_of_bonding": 3, "is_polar": false, "nearest_neighbours_Å": {"Ru–Al": 2.55, "La–Ru": 2.88}, "neighbours": {"La": "4 Ru (1 at 2.88, 2 at 3.17 and 1 at 3.49 Å), 8 Al at 3.17 to 3.48 Å and 3 La (1 at 3.67 and 2 at 3.91 Å)", "Ru": "5 Al (2 at 2.55, 2 at 2.59 and 1 at 2.66 Å), 4 La (1 at 2.88, 2 at 3.17 and 1 at 3.49 Å) and 1 Ru at 3.06 Å", "Al1": "4 Ru at 2.55 Å, 2 Al at 2.94 Å and 6 La (2 at 3.41 and 4 at 3.48 Å) [distorted icosahedron]", "Al2": "3 Ru (2 at 2.59 and 1 at 2.66 Å), 3 Al (2 at 2.76 and 1 at 2.94 Å) and 5 La (1 at 3.17, 2 at 3.23 and 2 at 3.42 Å)"}, "lowest_mixture_of_other_formulas": [{"formula": "La5Ru3Al2", "space_group": "I2_13", "share_of_atoms": 0.44, "formation_energy_eV_per_atom": -0.475, "structure_is_from": "the Materials Project"}, {"formula": "RuAl2", "space_group": "Fddd", "share_of_atoms": 0.363, "formation_energy_eV_per_atom": -0.769, "structure_is_from": "the Materials Project"}, {"formula": "La2RuAl3", "space_group": "P6_3/mmc", "share_of_atoms": 0.198, "formation_energy_eV_per_atom": -0.572, "structure_is_from": "Alexandria"}], "energy_above_that_mixture_meV_per_atom": 29}, "notes_on_the_results": {"notes": ["The relaxed crystal is itself among the listed phases, one from Alexandria.", "No lower state came from starting with parallel or opposed spins."]}, "run_times": {"relaxation_and_ground_state": ["The learned potential PET-MAD, first guess at the structure, which DFT may not use (7 atoms): 13 s on 4 vCPUs (AMD EPYC).", "r²SCAN single point, 8 runs (7 atoms): from 9 s (240 k-points, light settings) to 22 s (240 k-points, spin-polarised, light settings) on 4 vCPUs (AMD EPYC), summing to 1.9 min.", "r²SCAN single point, 5 runs: from 9 s (7 atoms, 672 k-points) to 16 s (14 atoms, 120 k-points, spin-polarised, light settings) on 16 vCPUs (AMD EPYC), summing to 57 s.", "r²SCAN relaxation (7 atoms, 288 k-points, 7 steps): 11 s on 16 vCPUs (AMD EPYC).", "r²SCAN single point with band energies (7 atoms, 360 k-points, bands at 424 k-points): 12 s on 16 vCPUs (AMD EPYC).", "Together these used 30 vCPU-minutes."]}}